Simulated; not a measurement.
{"material": "amorphous As₃₆Ge₂₇Te₃₇", "nominal_atomic_percent": {"As": 36.0, "Ge": 27.0, "Te": 37.0}, "how_its_cells_were_made": "A learned potential (a NEP) cooled 6 melts of about 100 atoms (starting temperature 1200 K) at 0.7 K/ps, under 0.3 GPa, and another, PET-MAD, annealed them. VASP, in r²SCAN+rVV10 without spin, then relaxed each glass's atoms and volume at 0 K. The melts were cooled under a load, which was chosen to bring six trial glasses near their measured densities. So fast a quench leaves more disorder than a real glass has, and the composition may really crystallise or unmix.", "cell": "Number 6 of 6. One cell's values scatter about the glass's.", "atoms_in_the_cell": {"As": 36, "Ge": 27, "Te": 37}, "structure": {"method": "A learned potential's quench, last relaxed in r²SCAN+rVV10 by our DFT code.", "cubic_cell_side_angstrom": 14.431, "positions_angstrom": {"As": [[7.78, 4.16, 0.89], [1.4, 11.9, 1.44], [5.9, 3.69, 13.76], [0.98, 9.66, 7.85], [12.04, 4.23, 5.54], [5.88, 9.35, 14.19], [14.39, 11.06, 3.23], [7.5, 14.28, 10.57], [14.11, 0.43, 1.76], [8.67, 7.87, 2.61], [1.78, 0.69, 3.08], [12.92, 6.91, 10.49], [11.53, 13.11, 4.91], [6.61, 1.24, 13.8], [4.0, 13.16, 11.03], [8.48, 1.38, 12.19], [11.4, 7.78, 6.76], [5.21, 0.79, 10.35], [3.95, 10.66, 13.4], [7.21, 12.21, 11.91], [11.22, 3.56, 9.39], [8.07, 1.7, 1.32], [11.68, 12.35, 0.83], [10.45, 7.26, 10.5], [0.87, 2.94, 14.1], [13.72, 11.18, 6.85], [3.97, 11.77, 8.97], [0.92, 12.17, 5.18], [2.65, 7.93, 1.93], [12.45, 2.19, 2.32], [1.8, 10.92, 9.83], [13.14, 6.16, 0.69], [12.81, 9.31, 5.43], [13.06, 4.05, 7.8], [12.87, 2.07, 4.71], [4.46, 3.92, 1.37]], "Ge": [[3.78, 3.43, 11.58], [4.88, 9.48, 9.59], [6.19, 4.92, 8.78], [3.78, 6.2, 0.37], [13.98, 13.33, 12.2], [10.76, 9.0, 8.78], [1.65, 14.11, 10.9], [9.5, 5.48, 8.97], [0.86, 2.34, 4.62], [13.92, 11.79, 14.22], [2.07, 9.75, 0.36], [5.36, 0.85, 7.87], [6.16, 3.94, 3.39], [4.67, 12.44, 0.58], [12.89, 12.66, 10.02], [10.75, 5.65, 0.92], [10.97, 10.72, 4.53], [13.85, 5.78, 4.72], [12.7, 1.43, 9.76], [4.85, 8.99, 1.98], [7.82, 0.53, 5.03], [6.1, 3.12, 7.11], [13.11, 6.5, 8.03], [10.03, 14.27, 13.52], [12.92, 12.98, 2.86], [2.66, 2.1, 1.21], [13.98, 3.98, 1.47]], "Te": [[7.25, 12.67, 0.08], [13.23, 7.59, 2.92], [9.6, 13.98, 3.41], [9.74, 5.59, 3.37], [1.57, 2.36, 7.09], [1.94, 5.15, 13.12], [6.18, 7.21, 3.34], [10.96, 14.02, 8.99], [6.07, 1.12, 3.08], [12.8, 10.09, 10.07], [1.58, 2.24, 10.52], [0.92, 6.61, 6.65], [9.78, 11.86, 12.16], [7.04, 8.76, 10.85], [12.48, 1.0, 12.65], [7.76, 4.5, 10.74], [3.28, 0.11, 14.04], [9.09, 10.89, 8.12], [6.67, 13.32, 6.7], [10.65, 10.22, 1.96], [3.24, 0.2, 6.56], [5.15, 8.58, 7.12], [7.34, 6.81, 7.36], [4.73, 11.45, 3.05], [4.4, 4.12, 5.38], [9.17, 7.52, 0.0], [9.94, 3.71, 13.81], [0.45, 13.55, 8.6], [12.77, 4.47, 11.31], [5.53, 7.19, 12.77], [8.63, 10.09, 5.51], [2.73, 8.59, 10.84], [1.33, 4.62, 3.33], [3.75, 5.21, 9.49], [2.62, 10.27, 5.81], [14.38, 9.37, 13.33], [8.5, 2.79, 6.14]]}}, "density": {"method": "The volume that VASP's r²SCAN+rVV10 gave after the learned potential's quench.", "known_error": "It was about 4% under the measured density in 32 chalcogenide glasses and films.", "g_per_cm3": 5.18}, "thermal_conductivity": {"method": "Calculated by the harmonic theory of Allen and Feldman, in r²SCAN+rVV10 without spin, by our plane-wave PAW DFT code. That relaxed the cell's atoms again at its volume, to 0.003 eV/Å, and found its force constants by perturbation theory, at 300 eV and Γ. They were interpolated to 4×4×4 wavevectors. The long-ranged forces of the Born charges are left out in this cell, where the filled and empty levels at that k-point, which may be a defect's, lie within 0.5 eV, and the levels there are smeared by 0.05 eV. A mode's diffusivity sums its couplings to the others by the heat flux, and we gave that sum's delta function a Gaussian's standard deviation of 0.39 meV, which is four spacings of the lower half of the modes. The modes have Bose–Einstein statistics, and the structure is frozen at every temperature. Anharmonicity, the long free paths of sound waves, any electrons' heat and a film's interfaces are left out.", "known_error": "It usually reads low, and it failed its check on changes. For about 35 chalcogenide glasses and films at room temperature, it gave a median of about 0.75 of the measured value, and 0.6 to 1.15 for eight in ten. Most bulk selenides read about 0.7, as did Ge₂Sb₂Te₅, the best-measured film, while one laboratory's films and two Te-rich glasses mostly read high. It followed the changes among bulk Ge–Ga–Se glasses, but among like tellurides it did worse than assuming none. Other temperatures are unchecked, and many such glasses soften or crystallise below 600 K.", "at_300_k_w_per_m_k": 0.144, "along_x_y_and_z_at_300_k_w_per_m_k": [0.14, 0.164, 0.128], "by_temperature_w_per_m_k": {"100 K": 0.132, "150 K": 0.139, "200 K": 0.142, "250 K": 0.143, "300 K": 0.144, "400 K": 0.145, "500 K": 0.145, "600 K": 0.145}}, "run_times": ["r²SCAN+rVV10 relaxation, perturbation theory and Allen–Feldman sums in our DFT code (100 atoms): 1,038 s on 16 vCPUs (AMD EPYC)."]}